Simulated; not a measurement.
{"formula": "Na4PrPu3S8", "space_group": "R-3m", "property": "magnetic ground state among collinear orders", "method": {"name": "r²SCAN", "program": "our DFT code", "known_error": "On compounds of Ce, Yb and the actinides in our tests, it told rightly whether a magnet has a net moment or is an antiferromagnet in 29 of 41, and gave moments to 30 of 43 that have no magnetic order."}, "notes": ["The moments are spins alone, and a site's is that within a sphere whose radius is about 0.4 of its atom's shortest bond.", "A label such as S1 counts that element's sites, in the structure's order.", "The values with spin–orbit coupling rest on a further run, with no atom moved and the spins started along c. All the others leave it out. That run, and the one without it on the same k-points, are VASP's in r²SCAN, since our DFT code can't add it with our PAW files that hold 4f electrons in the core. VASP's hold them there too. A small change in an actinide's spin doesn't show that the coupling matters little.", "Pr is calculated as trivalent, with its 4f electrons held in the core, so their moment and levels are left out. Its PAW file is pslibrary's, regenerated with an added f projector that was set by agreement with VASP.", "A partly filled 5f shell has several states in r²SCAN, and a calculation can end in one that is up to 0.1 eV per atom above the lowest, with another gap and another ranking of the magnetic orders.", "The moments on plutonium are the spins alone, without the orbital moment, which opposes the spin and is usually as large or larger. The real moments on plutonium, and their order, may be quite different, or they may vanish. With five 5f electrons plutonium's real moment is about 1 μB at most, and with six it is zero, so a larger spin here doesn't mean a larger real moment.", "r²SCAN puts the filled 5f levels of plutonium too high and the empty ones too low, so the real gap may be much wider than r²SCAN's.", "With spin–orbit coupling a gap in r²SCAN is usually too narrow, so it needn't be nearer the real one than the gap without.", "The ground state's values with spin–orbit coupling are our DFT code's without it, plus the changes that VASP finds in r²SCAN, since our DFT code can't add it with our PAW files that hold 4f electrons in the core."], "caution": "Some of these results are doubtful; see the notes after them.", "values": {"magnetic_order_without_4f_moments": "ferromagnetic", "kind_of_order_is_decided_in_this_method": false, "net_moment_without_4f_moments_μB_per_formula_unit": 15.0, "magnetisation_without_4f_moments_T": 0.45, "site_moments_without_4f_moments_μB": {"Pu": 4.75, "S1": -0.07, "S2": -0.04}, "with_spin_orbit": {"sizes_of_spin_moments_without_4f_moments_μB": {"Pu": 4.57}, "net_spin_moment_without_4f_moments_μB_per_formula_unit": 14.54}, "without_it_on_the_same_k_points": {"sizes_of_spin_moments_without_4f_moments_μB": {"Pu": 4.73}, "net_spin_moment_without_4f_moments_μB_per_formula_unit": 15.0}, "list_of_orders": [{"order": "parallel spins", "energy_meV_per_magnetic_atom": 0}, {"order": "spins opposed in none of the Pu–Pu pairs at 4.11 Å, all at 7.02 Å and none at 7.11 Å", "energy_meV_per_magnetic_atom": 0.3}, {"order": "spins opposed in 2/3 of the Pu–Pu pairs at 4.11 Å, 1/3 at 7.02 Å and 2/3 at 7.11 Å", "energy_meV_per_magnetic_atom": 19.5}, {"order": "spins opposed in 2/3 of the Pu–Pu pairs at 4.11 Å, 1/3 at 7.02 Å and 1/3 at 7.11 Å", "energy_meV_per_magnetic_atom": 22}]}, "structure": {"cell": {"a": 8.21, "c": 19.831}, "sites": [["Na", "3a", 0, 0, 0], ["Na", "9e", 0.5, 0, 0], ["Pr", "3b", 0, 0, 0.5], ["Pu", "9d", 0.5, 0, 0.5], ["S", "6c", 0, 0, 0.2435], ["S", "18h", 0.164, 0.836, 0.0889]], "relaxed_in": "r²SCAN", "starting_structure": "a calculated one from the Alexandria database"}, "ground_state": {"method": "r²SCAN", "program": "our DFT code", "energy_above_hull_meV_per_atom": 0}, "notes_on_the_results": {"notes": ["By their coarse meshes of k-points, the list's energies can be several meV off.", "The magnetic order is undecided, since the lowest states are too close to rank with confidence. One of them has opposed spins and no net moment, and the values are for another.", "This is the lowest state found from seven collinear starts. The list's distances and energies, per Pu, are from rougher runs with fewer k-points, on the structure relaxed from parallel spins. With the full k-points, and relaxed only where that promised a gain, the best other state lies 0.4 meV per Pu higher. The list leaves out further states, from +22 up.", "The ground state's band edges weren't searched for again with spin–orbit coupling, so its gap with that may be too wide."]}}